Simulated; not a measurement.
{"property": "formation energy and charge levels of a defect in a 2D semiconductor or insulator", "host": "monolayer PtSe₂ (1T)", "formula": "PtSe2", "defect": "Pd on a site of Pt beside Cl on a site of Se", "symbol": "Pd_Pt–Cl_Se", "series": ["Atoms on a site of Pt, beside Cl on a site of Se, in monolayer PtSe₂, with what is put in changing", "Monolayers with Pd on the site of a cation beside Cl on the site of an anion, with the host changing"], "method": "Plane-wave PAW DFT in our DFT code, on a free-standing monolayer that repeats only in its plane, with no symmetry and no vibrations. r²SCAN+rVV10 made 72 rough relaxations in a cell of 36 sites at one k-point, from different sites, remade bonds, random moves and net spins, and from the lowest neutral shapes among 120 relaxations in a learned potential. The search had no starts from the learned potential PET-MAD. In 3,051 other cases its starts gave a neutral form over 0.1 eV (4% of a typical gap) below the other first starts' in 1.0%, and such a form of another defect in 2.4%. That test covered only neutral states. r²SCAN+rVV10 relaxed the lowest few at each charge in the main cell of 75 sites at Γ, and HSE06, which has no dispersion here, relaxed the lowest few of those, and each charge's shape at the next. r²SCAN+rVV10 also tried HSE06's lowest. rev-vdW-DF2 relaxed only r²SCAN+rVV10's lowest, or failing that HSE06's. Each of these three functionals has its own lattice, which is held. Forces were brought under 0.025 eV/Å. The charges from −2 to +2 were tried. The screened hybrid is a single point on HSE06's structure. It is r²SCAN with a share of exact exchange that follows the sheet's calculated screening, from 6% at short range to 100% at long range. Spin–orbit coupling is only in the values that name it, which are single points with any moment along the normal. Each listed charge's lowest state in the main cell was tested by our DFT code's search for lower electronic states. A charged cell is corrected to a lone defect by our own form of the dielectric-slab correction (after Komsa and others, Phys. Rev. X 4, 031044), with r²SCAN+rVV10's static polarisabilities and the far atoms' potentials.", "lab_check_and_known_error": "This kind missed its lab check for levels, sites and ionisation energies, and passed it for the type of doping. The levels were measured by tunnelling in Mo and W dichalcogenides on substrates, while these sheets are free, and are themselves uncertain by 0.1 to 0.35 eV. With spin–orbit shifts added, HSE06's one-electron levels missed 21 measured depths by 0.30 eV on average (14% of the gap, against a mark of 10%), mostly by being shallower, and ordered 87% of clearly different pairs rightly. Its charge transition levels missed 12 by 0.29 eV (15%), the screened hybrid's by 0.27 (14%), and both ordered only 55% rightly. HSE06 had the measured type of doping in 24 of 26 cases, and the site, shape or spin in 10 of 14, some of them measured on thicker crystals, and two hosts' ionisation energies missed by 3% on average. Before doubtful measurements were set aside those were 25 of 29, 10 of 15 and, for three hosts, 6%. No formation energy was checked against a measurement. In r²SCAN+rVV10, and mostly in Mo and W dichalcogenides, a cell about twice as large moved formation energies and levels by 0.02 eV on average (under 1% of the mean energy or gap), though a shallow carrier's can move by 0.2. In that functional VASP repeated 49 formation energies to 0.02 eV on average (0.7% of their mean size), and 99 levels to under 0.01 eV (0.3% of the gap). In 59 cases from across this kind, a search with three times the starts found an HSE06 state that was over 0.1 eV lower (4% of a typical gap) at 10 of 195 charges, by up to 0.85 eV, though at none in a Mo or W dichalcogenide.", "definitions": "A defect counts as named while its guests stay near their sites and no other atom leaves its own by most of a bond. Other defects of the same atoms, such as swaps, weren't searched in full. Charge transition levels are thermodynamic, between the lowest shapes and spins found at each charge, and include the weakly screened energy of charging a sheet in vacuum. Of the band gaps, only the screened hybrid's and G₀W₀'s have that energy too, so a level just beyond another method's edge (a negative depth) can be inside a free sheet's gap. The screened hybrid's depths can be a few tenths of an eV too large, as its gap is mostly wider than G₀W₀'s and lacks spin–orbit coupling. A substrate or a dielectric would narrow the gap, and make donors and acceptors shallower. A carrier spreads over the cell if its mean weight on the outer half of the atoms is over 60% of that on all. A charge that is only such a carrier isn't counted, and a method that doesn't hold a charge has no value for its levels. A defect that is positive at mid-gap acts as a donor, and one that is negative as an acceptor, while a neutral one may still be a deep trap. There two charges are given where a level lies within 0.1 eV, and a neutral defect's spread carrier counts as given up. The screening length is 2π times the in-plane polarisability. One-electron levels are Kohn–Sham eigenvalues above that method's valence band, aligned by the far atoms with no charge correction. They're among the ten bands on either side of the last filled one, less those that spread over the cell. Without spin or spin–orbit coupling each holds two electrons. HSE06's solid reservoirs have r²SCAN+rVV10's cells, which are scaled to its own minimum unless they hold layers, chains or molecules. In a limit that is rich in one of the host's elements, the monolayer sets the other's, and no further compound is considered. A method in which the monolayer is unstable against its elements has no such limits. Heights count from the bent sheet, and nearest atoms are in Å from the defect's middle, with z along the normal. Moments are Hirshfeld's. A small v is a vacancy.", "notes": ["HSE06 suits metals poorly, so its formation energies that rest on metallic Pt are less sure, though the levels don't rest on that. In HSE06, r²SCAN+rVV10 and rev-vdW-DF2 that metal has a cohesion of about 4.9, 6.1 and 5.9 eV an atom.", "HSE06 suits metals poorly, so its formation energies that rest on metallic Pd are less sure, though the levels don't rest on that. In HSE06, r²SCAN+rVV10 and rev-vdW-DF2 that metal has a cohesion of about 3.0, 4.4 and 4.0 eV an atom.", "At the charge +2, r²SCAN+rVV10 didn't hold a further hole at the defect.", "In r²SCAN+rVV10 the level to the charge -2 lies well inside the conduction band, and isn't listed."], "host_values": {"lattice_constants_Å": {"HSE06": [3.692], "r²SCAN+rVV10": [3.684], "rev-vdW-DF2": [3.719]}, "bonds_in_HSE06_Å": {"Pt–Se": [2.5]}, "band_gap_eV": {"HSE06": 1.98, "screened hybrid": 2.47, "r²SCAN+rVV10": 1.57, "rev-vdW-DF2": 1.3, "r²SCAN+rVV10 with spin–orbit coupling": 1.4, "G₀W₀ from r²SCAN, on HSE06's structure": 2.35}, "valence_band_from_the_vacuum_eV": {"HSE06": -6.13, "screened hybrid": -6.44, "r²SCAN+rVV10": -5.95, "rev-vdW-DF2": -5.86, "r²SCAN+rVV10 with spin–orbit coupling": -5.75}, "static_screening_length_in_r²SCAN+rVV10_Å": 45.9, "formation_energy_eV_per_formula_unit": {"HSE06": -1.55, "r²SCAN+rVV10": -1.06, "rev-vdW-DF2": -0.88}}, "formation_energy_when_neutral_eV": {"from fcc Pd, Cl₂ gas, fcc Pt and solid Se (P3_121)": {"HSE06": 0.7, "r²SCAN+rVV10": 0.33, "rev-vdW-DF2": 0.34}, "on the two limits": "They are lower bounds, since a guest's own compounds with the host's elements may form first, which can raise them by several eV.", "Pt-rich, with Pd from fcc Pd and Cl from Cl₂ gas": {"HSE06": -0.08, "r²SCAN+rVV10": -0.21, "rev-vdW-DF2": -0.1}, "Se-rich, with Pd from fcc Pd and Cl from Cl₂ gas": {"HSE06": -0.85, "r²SCAN+rVV10": -0.74, "rev-vdW-DF2": -0.54}}, "energy_to_part_it_into_its_two_neutral_defects_eV": {"HSE06": 0.52, "r²SCAN+rVV10": 0.44, "rev-vdW-DF2": 0.38}, "charge_with_the_Fermi_level_at_mid_gap": {"HSE06": "0", "screened hybrid": "0", "r²SCAN+rVV10": "0", "rev-vdW-DF2": "0"}, "charges_stable_within_the_gap": {"HSE06": [1, 0, -1], "screened hybrid": [1, 0, -1]}, "charge_transition_levels": [{"transition": "(+1/0)", "from_the_vacuum_eV": {"HSE06": -5.62, "screened hybrid": -5.58, "r²SCAN+rVV10": -5.52, "rev-vdW-DF2": -5.49, "r²SCAN+rVV10 with spin–orbit coupling": -5.53}, "above_the_valence_band_eV": {"HSE06": 0.51, "screened hybrid": 0.86, "r²SCAN+rVV10": 0.43, "rev-vdW-DF2": 0.37, "r²SCAN+rVV10 with spin–orbit coupling": 0.22}, "below_the_conduction_band_eV": {"HSE06": 1.47, "screened hybrid": 1.61, "r²SCAN+rVV10": 1.15, "rev-vdW-DF2": 0.93, "r²SCAN+rVV10 with spin–orbit coupling": 1.17}}, {"transition": "(0/-1)", "from_the_vacuum_eV": {"HSE06": -4.45, "screened hybrid": -4.4, "r²SCAN+rVV10": -4.39, "rev-vdW-DF2": -4.51, "r²SCAN+rVV10 with spin–orbit coupling": -4.39}, "above_the_valence_band_eV": {"HSE06": 1.69, "screened hybrid": 2.04, "r²SCAN+rVV10": 1.56, "rev-vdW-DF2": 1.35, "r²SCAN+rVV10 with spin–orbit coupling": 1.36}, "below_the_conduction_band_eV": {"HSE06": 0.29, "screened hybrid": 0.43, "r²SCAN+rVV10": 0.01, "rev-vdW-DF2": -0.05, "r²SCAN+rVV10 with spin–orbit coupling": 0.03}}], "agreement_of_the_methods": "HSE06, r²SCAN+rVV10 and rev-vdW-DF2 agree on the sign of the formation energy from the elements, and span 0.37 eV, or 53% of the largest. HSE06, screened hybrid, r²SCAN+rVV10 and rev-vdW-DF2 agree on its charge at mid-gap. From the vacuum, the 4 functionals' (+1/0) levels span 0.13 eV, or 7% of HSE06's gap. From the vacuum, the 4 functionals' (0/-1) levels span 0.12 eV, or 6% of HSE06's gap.", "states": [{"charge": 1, "method": "HSE06", "net_spin_μB": 0, "structure": "One Pd lies on a site of Pt, with 5 Se at 2.42, 2.49 (×2) and 2.51 (×2) Å and 1 Cl at 2.58 Å. One Cl lies 0.08 Å outwards and 0.06 Å sideways from a site of Se, with 2 Pt at 2.51 Å and 1 Pd at 2.58 Å. The two sites are 2.50 Å apart. The Pd and the Cl are 2.57 Å apart.", "Bader_charges_e": ["Pd +0.32", "Cl -0.40"], "one_electron_levels_in_the_gap_eV": {"HSE06": ["1.38: empty, 56% on Se, 27% on Pd, 10% on Pt, 6% on Cl", "1.79: empty, 64% on Se, 20% on Pd, 16% on Pt", "1.84: empty, 54% on Se, 39% on Pt, 7% on Cl"], "r²SCAN+rVV10 with spin–orbit coupling": ["0.73 (×2): empty", "1.14 (×2): empty", "1.19 (×2): empty", "1.27 (×2): empty"]}, "charge_correction_eV": 0.72, "nearest_atoms": ["Pd 0.00 -1.09 0.04", "Cl 0.00 1.09 1.41", "Se 0.00 -3.15 -1.23", "Pt -1.85 2.11 0.04", "Pt 1.85 2.11 0.04", "Se 1.84 -2.16 1.33", "Se -1.84 -2.16 1.33", "Se 1.85 -0.03 -1.29", "Se -1.85 -0.03 -1.29", "Se 0.00 3.17 -1.28", "Se 1.85 4.24 1.33", "Se -1.85 4.24 1.33", "Pt 1.84 -4.29 0.00", "Pt -1.84 -4.29 0.00", "Pt 3.69 -1.10 0.02", "Se 3.69 1.03 1.33", "Pt -3.69 -1.10 0.02", "Se -3.69 1.03 1.33"]}, {"charge": 0, "method": "HSE06", "net_spin_μB": 1, "structure": "One Pd lies 0.05 Å along the normal and 0.05 Å sideways from a site of Pt, with 5 Se at 2.48 (×4) and 2.63 Å. One Cl lies 0.21 Å outwards and 0.32 Å sideways from a site of Se, with 2 Pt at 2.47 Å. The two sites are 2.50 Å apart. The Pd and the Cl are 2.97 Å apart.", "largest_moments_μB": ["Se 0.40", "Pd 0.36"], "Bader_charges_e": ["Pd +0.29", "Cl -0.42"], "one_electron_levels_in_the_gap_eV": {"HSE06": ["0.37: up, filled, 67% on Se, 22% on Pd, 9% on Pt", "1.74: down, empty, 56% on Se, 25% on Pd, 16% on Pt"], "r²SCAN+rVV10 with spin–orbit coupling": ["0.44: filled", "1.12: empty", "1.31 (×2): empty"]}, "nearest_atoms": ["Pd 0.00 -1.25 -0.05", "Cl 0.00 1.25 1.55", "Pt -1.84 2.03 0.10", "Pt 1.83 2.03 0.10", "Se 1.82 -2.30 1.26", "Se -1.82 -2.30 1.26", "Se 1.83 -0.08 -1.25", "Se -1.83 -0.08 -1.25", "Se 0.00 -3.48 -1.43", "Se 0.00 3.09 -1.23", "Se 1.85 4.18 1.38", "Se -1.85 4.18 1.38", "Pt 1.84 -4.42 -0.06", "Pt -1.84 -4.42 -0.06", "Pt 3.68 -1.20 0.02", "Pt -3.68 -1.20 0.02", "Se 3.68 0.92 1.36", "Se -3.68 0.92 1.36"]}, {"charge": -1, "method": "HSE06", "net_spin_μB": 0, "structure": "One Pd lies 0.07 Å along the normal from a site of Pt, with 5 Se at 2.45 (×4) and 2.99 Å. One Cl lies 0.26 Å outwards and 0.43 Å sideways from a site of Se, with 2 Pt at 2.46 Å. The two sites are 2.50 Å apart. The sheet bends by 0.1 Å across the cell. The Pd and the Cl are 3.10 Å apart.", "Bader_charges_e": ["Pd +0.22", "Cl -0.42"], "one_electron_levels_in_the_gap_eV": {"HSE06": ["0.12 (×2): filled, 83% on Se, 12% on Pt", "0.92: filled, 68% on Se, 20% on Pd, 10% on Pt"], "r²SCAN+rVV10 with spin–orbit coupling": ["0.11 (×2): filled", "0.92 (×2): filled"]}, "charge_correction_eV": 0.76, "nearest_atoms": ["Pd 0.00 -1.29 -0.09", "Cl 0.00 1.29 1.62", "Se -1.78 -2.39 1.18", "Se 1.78 -2.39 1.18", "Pt -1.83 1.99 0.14", "Pt 1.83 1.99 0.14", "Se 1.82 -0.11 -1.23", "Se -1.82 -0.11 -1.23", "Se 0.00 -3.85 -1.64", "Se 0.00 3.05 -1.20", "Se -1.85 4.14 1.41", "Se 1.85 4.14 1.41", "Pt 3.66 -1.26 0.00", "Pt -3.66 -1.26 0.00", "Se 3.67 0.84 1.36", "Se -3.68 0.84 1.36", "Pt 1.84 -4.51 -0.11", "Pt -1.84 -4.51 -0.11"], "next_states_found": [{"higher_by_eV": {"HSE06": 0.15}, "net_spin_μB": 0, "structure": "One Pd lies on a site of Pt, with 5 Se at 2.48 (×3), 2.49 and 2.63 Å. One Cl lies 0.45 Å outwards and 0.42 Å sideways from a site of Se, with 1 Pt at 2.39 Å. From it, that site's other neighbours are 1 Pt at 3.04 Å. The two sites are 2.50 Å apart. The Pd and the Cl are 2.95 Å apart. Its moments are opposed (a broken-symmetry state), so this isn't a true gap between multiplets."}, {"higher_by_eV": {"HSE06": 0.15}, "net_spin_μB": 2, "structure": "One Pd lies on a site of Pt, with 5 Se at 2.48 (×3), 2.49 and 2.64 Å. One Cl lies 0.43 Å outwards and 0.40 Å sideways from a site of Se, with 1 Pt at 2.39 Å. From it, that site's other neighbours are 1 Pt at 3.01 Å. The two sites are 2.50 Å apart. The Pd and the Cl are 2.92 Å apart."}]}], "run_times": ["r²SCAN+rVV10 single point in our DFT code (36 atoms): 16 s on 4 vCPUs (AMD EPYC).", "r²SCAN+rVV10 rough relaxations of the search, up to eight in turn, in our DFT code, 19 runs (36 atoms): 52 to 1,654 s each on 4 vCPUs (AMD EPYC 9755).", "relaxations with a learned potential, and not DFT (36 atoms): 8 s on one shared H100.", "r²SCAN+rVV10 single point in our DFT code, 5 runs (75 atoms): 33 to 149 s each on 16 vCPUs (AMD EPYC, AMD EPYC 9755).", "r²SCAN+rVV10 relaxation in our DFT code, 8 runs (75 atoms): 148 to 390 s each on 16 vCPUs (AMD EPYC 9755).", "HSE06 single point in our DFT code (75 atoms): 15 s on one H200.", "HSE06 relaxation in our DFT code, 10 runs (75 atoms): 11 to 25 s each on one H100.", "HSE06 search for a lower electronic state in our DFT code, 3 runs (75 atoms): 28 to 38 s each on one H100.", "r²SCAN+rVV10 search for a lower electronic state in our DFT code, 4 runs (75 atoms): 326 to 686 s each on 16 vCPUs (AMD EPYC 9755).", "screened hybrid single point in our DFT code (75 atoms): 23 s on one H200.", "screened hybrid single point with a search for a lower electronic state in our DFT code, 3 runs (75 atoms): 39 to 77 s each on one H100.", "rev-vdW-DF2 single point in our DFT code (75 atoms): 21 s on 16 vCPUs (AMD EPYC).", "rev-vdW-DF2 relaxation with a search for a lower electronic state in our DFT code, 3 runs (75 atoms): 54 to 282 s each on 16 vCPUs (AMD EPYC 9755, Intel Xeon 6975P-C).", "r²SCAN+rVV10 spin–orbit single point in our DFT code (75 atoms): 12 s on one H100.", "r²SCAN+rVV10 spin–orbit single point with a search for a lower electronic state in our DFT code, 3 runs (75 atoms): 22 to 32 s each on one H100."]}